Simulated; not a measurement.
{"step": "RuCl(CO)* → Ru(CO)* + Cl*", "face": "CsCl-type RuSi(110)", "about": "Part of a network of reactions for the thermal atomic layer deposition of RuSi on itself. The slab was cut from the crystal at rev-vdW-DF2's lattice (a = 2.931 Å), and is 6.3 Å thick, with its lowest 50% of atoms held and Ru and Si outermost. In rev-vdW-DF2 it had the lowest surface energy of 8 endings of 5 low-index faces that aren't polar, each in its smallest cell, at chemical potentials midway between those of the film's equilibria with its two neighbouring solids. In rev-vdW-DF2's tests of this slab with Cl, CO and an adatom, a finer k-mesh than the energies' moved an energy of adsorption by up to 0.03 eV (1.5%), a wider cell (where the site was the same) by 0.02 eV (1.1%), and more held layers by 0.04 eV (2.2%), where the percentages are of those energies' mean size. The film is taken to be this form of the crystal, though it may grow in another, or be amorphous.", "method": "Plane-wave PAW DFT in our DFT code. rev-vdW-DF2 made the structures and vibrations, from starts that learned potentials proposed, and r²SCAN+rVV10, optB88-vdW and RPBE are single points on those structures. optB88-vdW is close kin to rev-vdW-DF2, so their agreement shows little, and RPBE has no dispersion, so it binds large fragments too weakly. A star marks what is adsorbed. Each fragment is alone in its cell on a clean face, where a film that grows is crowded and rough. Energies are electronic, with no zero-point energy unless they say so. The slab is Ru32Si32, with its lowest 32 atoms held, in a cell of 0.97 nm² by 22.5 Å, with a dipole correction. Its k-mesh is 2×2 shifted for structures and 3×3 for energies, which are extrapolated from a Gaussian smearing of 0.2 eV. Each energy had a search for lower electronic states. rev-vdW-DF2's also tested for a magnet, and the other methods have spin only where it found one. Wavenumbers are with the slab held still, so by the reduced mass the stretch of a bond to one of its atoms is too low, by up to about half where that atom is much the lighter. Reactants and products are each at their lowest found, and apart, from runs that aren't among those timed here. Atoms count as bonded within 1.22 times the sum of their covalent radii plus 0.1 Å, and hollows of different stacking aren't told apart.", "search": "The learned potential PET-MAD began 18 scans and 40 guesses with the bonds half made, and refined the lowest, which it also tried at 24 other places. Another learned potential climbed from 32 copies of the lowest tops. DFT tried 4 of the lowest paths, and a lower one may exist. Moves between sites and conformers are taken to be faster than the step. One calculator jumped between all these structures, which is the likely cause of any warning on its trajectory's energy.", "known_errors": ["Against 15 barriers of small molecules on Ru, Rh, Ir and NiAl, derived from measurements (three are those of functionals that match molecular beams, one of them RPBE), the mean absolute error was 0.41 eV (46% of the mean size) in rev-vdW-DF2, 0.50 (55%) in r²SCAN+rVV10, 0.35 (39%) in optB88-vdW and 0.16 (18%) in RPBE. On average rev-vdW-DF2 put the 7 from the gas 0.56 eV (77%) too low, the 5 splittings on the surface 0.29 eV (31%) too low and the 3 recombinations 0.28 eV (22%) too high. In rev-vdW-DF2, 29 differences between them of over 0.2 eV (0.87 on average) were 58% off, and 86% had the right sign. So rev-vdW-DF2 missed our pass mark (0.2 eV and 25%, with differences under 50% off and 85% right in sign). RPBE met it. Trends between faces are barely tested. No measured case had a halogen, a precursor or a large ligand, or was on Mo or a silicide.", "In all 26 whole reactions that were checked against tabulated enthalpies (of metal halides, carbonyls and RuO₄), all four methods put the way from the gaseous precursor to the film too far uphill, by a mean 1.6 to 1.9 eV a molecule (47% to 57% of the mean size). Their spread doesn't show this error, and how it's shared among the steps is unknown.", "A random 162 steps were searched again on PET-MAD alone, about three times as hard and from another seed. In rev-vdW-DF2 its top was over 0.1 eV lower (about 14% of a typical barrier) in 24, and that much higher in 11. Only 10 of the lower ones were converged saddles that lead to the products, and those were at most 0.5 eV lower.", "As a test of the program alone, VASP made r²SCAN+rVV10 single points on the same structures for 1099 steps of smaller fragments without spin. Its barriers differed from our DFT code's by a mean 0.004 eV (0.6% of their mean size), and by at most 0.03."], "outcome": "The top is a saddle that was converged on DFT's forces, with a negative curvature along its mode. DFT relaxations from its two sides gave the structures before and after it. Those could stop at 0.05 eV/Å, so either may be a shelf and no true minimum.", "top_above_the_reactants_eV": {"rev-vdW-DF2": 0.89, "r²SCAN+rVV10": 0.99, "optB88-vdW": 0.86, "RPBE": 0.83, "range": "0.16 eV, 18% of their mean size (0.13 eV without RPBE)"}, "reaction_energy_eV": {"rev-vdW-DF2": 0.81, "r²SCAN+rVV10": 0.9, "optB88-vdW": 0.82, "RPBE": 0.76, "range": "0.14 eV, 17% of their mean size (0.09 eV without RPBE)", "signs": "agree"}, "rates": {"about": "By transition-state theory, at kT/h over the highest in free energy of the top and the two sides, with no tunnelling, diffusion or count of equivalent paths. Where two fragments meet, a constant is per site, and is to be multiplied by both coverages. The adsorbate's atoms vibrate harmonically on a rigid slab, with imaginary modes and those under 50 cm⁻¹ raised to that, which understates the entropy of what is loosely bound.", "°C": [200, 300, 400], "forward": {"rev-vdW-DF2_zero_point_change_to_the_top_eV": -0.02, "rev-vdW-DF2_prefactor_over_the_top_at_300_°C_per_s": "4.9e+12", "log10_rate_constant_per_s": {"rev-vdW-DF2": [3.3, 5.0, 6.2], "r²SCAN+rVV10": [2.2, 4.1, 5.4], "optB88-vdW": [3.6, 5.2, 6.4], "RPBE": [4.0, 5.6, 6.6], "range": [1.8, 1.5, 1.2], "range_without_RPBE": [1.4, 1.1, 1.0]}}, "backward": {"rev-vdW-DF2_zero_point_change_to_the_top_eV": 0.0, "rev-vdW-DF2_prefactor_over_the_top_at_300_°C_per_s": "1.9e+12", "log10_rate_constant_per_s": {"rev-vdW-DF2": [11.5, 11.6, 11.7], "r²SCAN+rVV10": [11.3, 11.5, 11.6], "optB88-vdW": [11.8, 11.9, 12.0], "RPBE": [11.6, 11.7, 11.8], "range": [0.5, 0.4, 0.4], "range_without_RPBE": [0.5, 0.4, 0.4]}}}, "in_rev-vdW-DF2": {"apart": {"RuCl(CO)*": "Ru to 2 Ru and 2 Si; Cl to 1 Ru", "Ru(CO)*": "Ru to 2 Ru and 2 Si", "Cl*": "Cl to 2 Ru"}, "along_the_path": {"before": {"eV_against_the_top_on_the_structures_mesh": -0.7, "parting_Ru1–Cl4_Å": 2.38, "bonded": "Ru to 2 Ru and 2 Si; C to 1 Ru; Cl to 1 Ru"}, "top": {"eV_against_the_top_on_the_structures_mesh": 0.0, "parting_Ru1–Cl4_Å": 3.74, "bonded": "Ru to 2 Ru and 2 Si; Cl to 1 Ru and 1 Si"}, "after": {"eV_against_the_top_on_the_structures_mesh": -0.07, "parting_Ru1–Cl4_Å": 4.85, "bonded": "Ru to 2 Ru and 2 Si; Cl to 2 Ru"}}, "at_the_top": {"bonds_to_the_slab_Å": {"Ru1–Si(s)": [2.28, 2.29], "Ru1–Ru(s)": [2.78, 2.83], "Cl4–Ru(s)": [2.48], "Cl4–Si(s)": [2.6]}, "own_bonds_Å": {"Ru1–C2": 1.88, "C2–O3": 1.16}, "bader_charge_e": -1.12, "bader_charges_e": {"Ru1": -0.32, "C2": 0.84, "O3": -1.11, "Cl4": -0.52}, "work_function_eV": {"clean": 5.14, "with_it": 5.47}, "d_band_centre_of_the_bonded_atoms_when_clean_eV": -1.33, "largest_move_of_a_slab_atom_Å": 0.19, "wavenumbers_cm-1": "36i 37 62 64 107 152 184 225 385 400 473 1927", "structure_Å": "Ru1 0.00 0.00 1.66; C2 -1.28 0.88 2.71; O3 -2.10 1.41 3.36; Cl4 3.05 2.10 2.15; Si(s) -0.93 -1.41 0.10; Si(s) 0.89 1.19 -0.07; Ru(s) -1.76 1.16 -0.14; Ru(s) 1.72 -1.35 -0.13; Si(s) 2.53 3.54 0.05; Ru(s) 3.45 1.14 -0.10"}}, "run_times": ["a search for a fragment's poses with the learned potential PET-MAD (68 atoms): 473 s on 16 vCPUs (AMD EPYC).", "a search for a step's saddles with the learned potential PET-MAD (68 atoms): 959 s on 16 vCPUs (AMD EPYC).", "rev-vdW-DF2 search for a saddle and its ends in our DFT code, with the learned potential PET-MAD choosing the steps, 2 runs (68 atoms): 582 to 1,040 s each on 16 vCPUs (AMD EPYC).", "rev-vdW-DF2 relaxation of a slab in our DFT code (64 atoms): 22 s on 16 vCPUs (AMD EPYC).", "rev-vdW-DF2 single point on a slab in our DFT code, with a search for lower electronic states, 3 runs (64 to 68 atoms): 13 to 274 s each on 16 vCPUs (AMD EPYC).", "r²SCAN+rVV10 single point on a slab in our DFT code, with a search for lower electronic states, 2 runs (64 to 68 atoms): 57 to 136 s each on 16 vCPUs (AMD EPYC).", "optB88-vdW single point on a slab in our DFT code, with a search for lower electronic states, 2 runs (64 to 68 atoms): 25 to 54 s each on 16 vCPUs (AMD EPYC).", "RPBE single point on a slab in our DFT code, with a search for lower electronic states, 2 runs (64 to 68 atoms): 15 to 23 s each on 16 vCPUs (AMD EPYC).", "searches for saddles and their ends with a learned potential, and not DFT (68 atoms): 27 s on one shared H100.", "rev-vdW-DF2 force constants of an adsorbate by finite differences in our DFT code (68 atoms): 287 s on 16 vCPUs (AMD EPYC)."]}